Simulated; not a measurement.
{"formula": "Ta3GeC2", "space_group": "P6_3/mmc", "property": "relaxed structure and formation energy", "method": {"name": "r²SCAN", "program": "dft", "known_error": "On alloys and other crystals with few anions or none in our tests, it missed measured formation enthalpies by 0.05 eV per atom and volumes by 1.5% on average. Its competing phases and elements may have used any of our builds. Put on one zero, their energies agreed within 0.13 meV per atom in nine of ten, but about one magnetic run in fifty ended in another state."}, "notes": ["A learned potential took the relaxation's first steps, and DFT finished it. No distortion of lower symmetry was looked for, except any that an order of spins or orbitals brings, so the crystal may be unstable against one.", "The values with spin–orbit coupling rest on a further run, with no atom moved. All the others leave it out.", "The hull is built from a list of measured and predicted phases of these elements, in the same method. Most of those were relaxed by a learned potential and then loosely by DFT, which in a few left the potential's cell as it was.", "In our tests the cohesive energies of 22 transition metals missed by 0.4 eV per atom on average, and a compound carries its elements' errors in proportion.", "The states at the Fermi level are averaged over about 0.1 eV.", "A label such as Ta1 counts that element's sites, in the structure's order.", "The formation energy is relative to bcc Ta, diamond Ge and graphite.", "Our list of phases has no other structure of this formula, so none was compared."], "structure": {"cell": {"a": 3.147, "c": 18.294}, "sites": [["Ta", "2a", 0, 0, 0], ["Ta", "4f", "1/3", "2/3", 0.1374], ["Ge", "2b", 0, 0, 0.25], ["C", "4f", "1/3", "2/3", 0.5711]], "relaxed_in": "r²SCAN", "before_relaxation": {"source": "a calculated one, made by putting other elements into a structure from the Materials Project or the Crystallography Open Database and relaxing it with the learned potential PET-OMat", "space_group": "P6_3/mmc", "cell": {"a": 3.183, "c": 18.117}, "sites": [["Ta", "2a", 0, 0, 0], ["Ta", "4f", "1/3", "2/3", 0.1376], ["Ge", "2b", 0, 0, 0.25], ["C", "4f", "1/3", "2/3", 0.5719]]}}, "values": {"formation_energy_eV_per_atom": -0.554, "energy_above_hull_meV_per_atom": 43, "cohesive_energy_eV_per_atom": 7.72, "band_gap_eV": 0.0, "states_at_fermi_level_per_eV_per_atom": 0.36, "unenhanced_sommerfeld_coefficient_mJ_per_K2_per_mol_of_atoms": 0.84, "density_g_per_cm3": 13.54, "volume_Å3_per_atom": 13.07, "magnetic_order": "none", "formation_energy_with_spin_orbit_eV_per_atom": -0.55, "band_gap_with_spin_orbit_eV": 0.0, "states_at_fermi_level_with_spin_orbit_per_eV_per_atom": 0.35, "dimensions_of_bonding": 3, "is_polar": false, "nearest_neighbours_Å": {"Ta–C": 2.18, "Ta–Ge": 2.75}, "neighbours": {"Ta1": "6 C at 2.23 Å and 12 Ta (6 at 3.10 and 6 at 3.15 Å) [TaC₆ octahedron]", "Ta2": "3 C at 2.18 Å, 3 Ge at 2.75 Å and 9 Ta (3 at 3.10 and 6 at 3.15 Å)", "Ge": "6 Ta at 2.75 Å and 6 Ge at 3.15 Å", "C": "6 Ta (3 at 2.18 and 3 at 2.23 Å) [CTa₆ octahedron]"}, "lowest_mixture_of_other_formulas": [{"formula": "Ta6C5", "space_group": "P3_112", "share_of_atoms": 0.708, "formation_energy_eV_per_atom": -0.718, "structure_is_by_analogy": true}, {"formula": "Ta10Ge6C", "space_group": "P-31m", "share_of_atoms": 0.193, "formation_energy_eV_per_atom": -0.458, "structure_is_by_analogy": true}, {"formula": "Ge", "share_of_atoms": 0.099}], "energy_above_that_mixture_meV_per_atom": 43}, "notes_on_the_results": {"notes": ["Through its 6 C, Ta1 shares edges with 12 Ta, and corners with 6 Ta (Ta–C–Ta 178°). Through its 3 C, Ta2 shares edges with 3 Ta, and corners with 9 Ta (Ta–C–Ta 92 to 178°). That count leaves out Ge.", "No lower state came from starting with parallel or opposed spins."]}, "run_times": {"relaxation_and_ground_state": ["The learned potential PET-MAD, first guess at the structure, which DFT may not use (12 atoms): 15 s on 4 vCPUs (AMD EPYC).", "r²SCAN single point, 10 runs (12 atoms): from 7 s (242 k-points, light settings) to 18 s (242 k-points, spin-polarised, light settings) on 4 vCPUs (AMD EPYC), summing to 2.2 min.", "r²SCAN single point, 2 runs (24 atoms, 144 k-points, spin-polarised, light settings): 18 to 19 s each on 16 vCPUs (AMD EPYC).", "r²SCAN relaxation, 2 runs (12 atoms): 8 s (288 k-points, 6 steps) and 10 s (768 k-points, 4 steps) on 16 vCPUs (AMD EPYC).", "r²SCAN single point with band energies (12 atoms, 441 k-points, bands at 153 k-points): 9 s on 16 vCPUs (AMD EPYC).", "r²SCAN single point with density of states (12 atoms, 162 k-points, 1,296-point k-mesh for the density of states): 19 s on 4 vCPUs (AMD EPYC).", "r²SCAN+SOC single point with density of states (12 atoms, 162 k-points, 1,296-point k-mesh for the density of states): 20 s on 16 vCPUs (AMD EPYC).", "Together these used 34 vCPU-minutes."]}}